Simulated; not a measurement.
{"formula": "BaBe2CoF8", "space_group": "C2/m", "property": "relaxed structure and formation energy", "method": {"name": "r²SCAN+U (U = 2.3 eV on Co)", "program": "dft", "known_error": "On oxides and halides with a U in our tests, it missed measured formation enthalpies by 0.03 eV per atom and volumes by 1% on average. Its competing phases and elements may have used any of our builds. Put on one zero, their energies agreed within 0.13 meV per atom in nine of ten, but about one magnetic run in fifty ended in another state."}, "notes": ["A learned potential took the relaxation's first steps, and DFT finished it. No distortion of lower symmetry was looked for, except any that an order of spins or orbitals brings, so the crystal may be unstable against one.", "The hull is built from a list of measured and predicted phases of these elements, in the same method. Most of those were relaxed by a learned potential and then loosely by DFT, which in a few left the potential's cell as it was.", "The energies of the metals with a U, and of O₂, F₂ and Cl₂, each have a shift that is fitted to measured formation enthalpies.", "In our tests on fluorides of Cr and Co, the method favoured the metal's higher valence by about 0.2 eV per metal atom, which bears on the energy above the hull.", "A label such as F1 counts that element's sites, in the structure's order.", "The formation energy is relative to bcc Ba, hcp Be, Co's fitted energy and F₂'s fitted energy.", "Our list of phases has no other structure of this formula, so none was compared.", "In our tests on five chlorides and bromides, the gap in r²SCAN with a U was up to 1.5 eV too narrow. We have tested no fluoride, whose gap may be several eV too narrow.", "r²SCAN+U can choose the wrong magnetic order, or give one to a crystal that really has none."], "caution": "Some of these results are doubtful; see the notes after them.", "values": {"formation_energy_eV_per_atom": -3.41, "energy_above_hull_meV_per_atom": 38, "band_gap_eV": 4.03, "gap_is_direct": false, "least_direct_gap_eV": 4.08, "density_g_per_cm3": 3.74, "volume_Å3_per_atom": 13.55, "magnetic_order": "ferromagnetic", "kind_of_order_is_decided_in_this_method": false, "net_moment_μB_per_formula_unit": 3.0, "dimensions_of_bonding": 3, "is_polar": false, "nearest_neighbours_Å": {"Be–F": 1.51, "Co–F": 1.97, "Ba–F": 2.65}, "neighbours": {"Ba": "10 F (4 at 2.65, 2 at 2.72 and 4 at 3.09 Å)", "Be": "4 F (1 at 1.51, 2 at 1.56 and 1 at 1.57 Å) [BeF₄ tetrahedron, angles 106 to 116°]", "Co": "6 F (2 at 1.97 and 4 at 2.08 Å) [CoF₆ octahedron, angles 82 to 98°]", "F1": "1 Be at 1.51 Å and 1 Co at 1.97 Å", "F2": "1 Be at 1.57 Å and 3 Ba (1 at 2.72 and 2 at 3.09 Å)", "F3": "1 Be at 1.56 Å, 1 Co at 2.08 Å and 1 Ba at 2.65 Å"}, "shortest_distances_of_other_pairs_Å": {"Be–Co": 3.3, "Ba–Be": 3.52, "Ba–Co": 3.84, "Be–Be": 3.98}, "lowest_mixture_of_other_formulas": [{"formula": "BaBeF4", "space_group": "Pnma", "share_of_atoms": 0.5, "formation_energy_eV_per_atom": -3.955, "structure_is_from": "the Materials Project"}, {"formula": "BeF2", "space_group": "P3_121", "share_of_atoms": 0.25, "formation_energy_eV_per_atom": -3.517, "structure_is_from": "the Materials Project"}, {"formula": "CoF2", "space_group": "P4_2/mnm", "share_of_atoms": 0.25, "formation_energy_eV_per_atom": -2.363, "structure_is_from": "the Materials Project"}], "energy_above_that_mixture_meV_per_atom": 38}, "structure": {"cell": {"a": 8.06, "b": 5.272, "c": 7.686, "beta": 95.42}, "sites": [["Ba", "2a", 0, 0, 0], ["Be", "4i", 0.3767, 0, 0.7123], ["Co", "2c", 0, 0, 0.5], ["F", "4i", 0.2427, 0, 0.5605], ["F", "4i", 0.3153, 0, 0.9], ["F", "8j", 0.0139, 0.2575, 0.2974]], "relaxed_in": "r²SCAN+U (U = 2.3 eV on Co)", "before_relaxation": {"source": "a calculated one from the Alexandria database", "space_group": "C2/m", "cell": {"a": 8.265, "b": 5.347, "c": 7.756, "beta": 94.65}, "sites": [["Ba", "2a", 0, 0, 0], ["Be", "4i", 0.3708, 0, 0.7139], ["Co", "2c", 0, 0, 0.5], ["F", "4i", 0.2357, 0, 0.5674], ["F", "4i", 0.3121, 0, 0.9032], ["F", "8j", 0.0223, 0.2579, 0.2986]]}}, "notes_on_the_results": {"notes": ["Another state ties with parallel spins, which are shown by convention.", "The lowest orders that were compared lie within 1 meV per magnetic atom of each other, so in this method the crystal would order only below about 10 K, if at all, unless other pairs of spins couple more strongly.", "Through its 10 F, Ba shares edges with 6 Ba, 4 Be and 2 Co, and corners with 2 Be. Through its 4 F, Be shares edges with 2 Ba, and corners with 1 Ba and 3 Co. Through its 6 F, Co shares edges with 2 Ba, and corners with 6 Be.", "The magnetic order is undecided, since the lowest states are too close to rank with confidence.", "Occupations of the d shells' natural orbitals, out of 1 for each spin, with U = 2.3 eV on Co: Co, majority 1.00 × 5 and minority 1.00 × 2, 0.09, 0.07, 0.03.", "The electrons with a U may settle in several states, and this is the lowest that a search found in this cell.", "The band gap is indirect, from the zone-boundary point k = (0, 0, 0.5) to the zone-boundary point k = (1, 0, 0). Both edges of the gap belong to the minority spin. The least direct gap within one spin lies at the zone-boundary point k = (0.5, 0.5, 0). Here k is in the reciprocal axes of the conventional cell."]}, "run_times": {"relaxation_and_ground_state": ["The learned potential PET-OMat, first guess at the structure, which DFT may not use (12 atoms): 13 s on 4 vCPUs (AMD EPYC).", "r²SCAN+U single point, 14 runs: from 7 s (12 atoms, 48 k-points, light settings) to 34 s (12 atoms, 63 k-points, spin-polarised) on 4 vCPUs (Intel Xeon), summing to 4.0 min.", "r²SCAN+U single point, 4 runs (spin-polarised): from 5 s (24 atoms, 24 k-points, light settings) to 74 s (24 atoms, 128 k-points) on 16 vCPUs, summing to 1.7 min.", "r²SCAN+U search for the lowest filling of the orbitals, 2 runs (12 atoms, 18 k-points, spin-polarised, light settings): 12 to 56 s each on 4 vCPUs (Intel Xeon).", "r²SCAN+U relaxation (12 atoms, 63 k-points, spin-polarised, 7 steps): 14 s on 16 vCPUs (Intel Xeon).", "r²SCAN+U single point with band energies, 2 runs (12 atoms, 256 k-points, spin-polarised): 19 s (bands at 52 k-points) and 25 s (bands at 126 k-points) on 16 vCPUs (Intel Xeon).", "Together these used 65 vCPU-minutes."]}}